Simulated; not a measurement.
{"formula": "Ba2InO3F", "space_group": "P4/nmm", "property": "point defect", "of": {"defect": "O on F's site"}, "method": {"name": "HSE06 supercell at one k-point, with the atoms held where r²SCAN left them after a search in PBEsol, and corrected for its size", "program": "VASP 6.6.1, with our DFT code for the band gap and the permittivities, and pydefect 0.10.1 for the correction", "known_error": "This sort of defect wasn't checked systematically, but donors' levels deeper than 0.1 eV were 0.3 eV from measured ones on average, and anion vacancies' 0.5 eV; it binds localised holes less deeply than our study in r²SCAN, by up to 2 eV in the widest gaps."}, "notes": ["Charges from +1 to −1 were calculated, in a supercell of 112 atoms whose images lie 11.8 Å apart. There, at one mean-value k-point, away from Γ, VASP relaxed ten defect structures with PBEsol, and then, with r²SCAN, the best at each charge that the defect held. A relaxation stops, often at its first step in the second functional, once it is predicted to gain under 4 meV more in the first or 8 meV in the second, and that gain is counted. One that runs out of steps may have up to 50 meV left. The size correction (after Kumagai and Oba) uses a static permittivity of 15 to 23 by axis.", "Only the nearest neighbours are listed, so longer bonds may be left out.", "The remaining notes are on the crystal's structure and ground state.", "The gap in r²SCAN is typically 20 to 30% too narrow, by our tests."], "caution": "Some of these results are doubtful; see the notes after them.", "values": {"host_band_gap_eV": 3.62, "stable_charges": [0, -1], "further_charges_may_be_stable": true, "transition_levels": [{"charges": "0/-1", "above_valence_band_eV": null, "below_conduction_band_eV": null}]}, "structure": {"origin_choice": 2, "cell": {"a": 4.178, "c": 13.923}, "sites": [["Ba", "2c", 0.25, 0.25, 0.1021], ["Ba", "2c", 0.25, 0.25, 0.3801], ["In", "2c", 0.25, 0.25, 0.7663], ["O", "2c", 0.25, 0.25, 0.9179], ["O", "4f", 0.75, 0.25, 0.2591], ["F", "2c", 0.25, 0.25, 0.5743]], "relaxed_in": "r²SCAN", "starting_structure": "a calculated one from the Materials Project"}, "ground_state": {"method": "r²SCAN", "program": "our DFT code", "energy_above_hull_meV_per_atom": 0, "magnetic_order": "none"}, "notes_on_the_results": {"notes": ["VASP then ran HSE06 on two of the defect's structures and on the perfect cell, with the atoms held. Those are the states that were stable in r²SCAN or might become so, and the hybrid hasn't tested any other charge. The valence-band top is the perfect cell's highest level, moved by r²SCAN's step from its k-point to the true top, and the gap of 3.6 eV is HSE06's by our DFT code.", "As the Fermi level rises through the gap, the defect's charge goes from 0 to −1. (0/−1) isn't settled: at a charge of 0, the study in r²SCAN, with self-interaction taken out, traps its hole, and the hybrid binds it less than that study does, and by under 0.6 eV if at all, on a structure from that study. It isn't known whether the defect can turn positive.", "Counting from the valence-band top, the study from r²SCAN's energies, in the same gap, has (0/−1) at 0.70 eV. That study's energy at a charge of 0 isn't plain r²SCAN's, whose self-interaction tends to spread a carrier. The trapped hole's energy is taken from its orbital, as calculated in the same structure without that carrier.", "At a charge of −1, it has 1 In at 2.29 Å, 5 Ba at 2.77 to 2.93 Å and 4 O at 3.08 Å, where F had 1 In at 2.67 Å, 5 Ba at 2.70 to 3.02 Å and 4 O at 3.12 Å.", "With self-interaction taken out, the study in r²SCAN traps a hole 0.70 eV from the valence-band top, at a charge of 0. Methods can differ by half an eV or more on such a carrier, even on one structure.", "These further numbers aren't settled. A state at a charge of 0 isn't counted, since a carrier is bound less than in r²SCAN with its self-interaction taken out. If it is counted, then by HSE06's own states, at 0 and −1, (0/−1) lies 0.38 eV above the valence-band top.", "No starting structure put a second hole into the first one's distortion, so a state with two may lie lower than any here, which would deepen its level or add one.", "HSE06 often makes so wide a gap too narrow, by a few tenths of an eV or, in the widest, by over 2 eV, so levels may lie further from one edge or both than is given, and one just inside the true gap may be missed."]}, "run_times": {"this_property": ["Our DFT code, r²SCAN single point (14 atoms, 36 k-points): 6 s on 4 vCPUs (AMD EPYC).", "Our DFT code, HSE06 single point with band energies (14 atoms, 36 k-points, bands at 1 k-point): 43 s on 16 vCPUs (AMD EPYC).", "Our DFT code, r²SCAN single point with band energies (14 atoms, 147 k-points, bands at 4 k-points): 11 s on 4 vCPUs (AMD EPYC).", "Our DFT code, r²SCAN DFPT Γ-point phonons, permittivity and Born charges with their ground state (14 atoms, 36 k-points, further k-points of its own for the field's response): 23 s on 16 vCPUs (AMD EPYC).", "pydefect, finite-size charge corrections, 17 runs: 2 to 4 s each on 4 vCPUs (AMD EPYC), summing to 53 s.", "Its runs, timed or not, include those on the perfect crystal, and the semilocal search for the defect's structures."]}}